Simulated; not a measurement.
{"formula": "Sr2Au5Si3", "space_group": "Ibam", "property": "orbital make-up of the electronic states", "method": {"name": "r²SCAN, with Löwdin's projections of the states", "program": "our DFT code", "known_error": "In our tests on 61 crystals, our DFT code and VASP agreed within 0.05 eV on a centre and 1 point on a share nine times in ten, but another choice of orbitals often changes a share by 10 to 60% of itself, and typically moves a centre by 0.1 eV, or by 0.3 for an early metal's d and 0.7 for a metal's p."}, "notes": ["Our DFT code projects the states on free atoms' orbitals, made orthogonal by Löwdin's method, and our own script averages over energy, so counts and shares are approximate.", "A shell's centre is the mean energy of the middle 80% of its filled states, over all its element's atoms, and its marks are the means around their 10% and 90% points. Its count includes its share of the bonds, so a formally empty shell has one too.", "Energies are from the Fermi level, and states are counted down to −12 eV, or −17 for Si 3p. A shell may have gaps between its marks, so its centre is a mean and needn't be a level. Weight in a distant band can pull a mark far out, and the centre too.", "Densities of states are of both spins, and are converged to about 5%, except beside narrow peaks and in dips. Those at the Fermi level are averaged over about 0.1 eV, so beside a steep edge they take in its tail.", "The rest of the states lies in shells that aren't named, such as most elements' outer s, or in no orbital, as between the atoms. Most metals' empty p shells aren't projected on, so their neighbours' counts and shares take in part of that weight.", "The empty d shell of Sr is projected on for the shares, and not for the counts.", "The d shell of Sr is wide enough to take in part of the neighbours' states, so its weight at the Fermi level can be too high.", "These states are calculated without spin–orbit coupling, which would split Au 5d."], "values": {"filled_shells": {"Au 5d": {"electrons_per_atom": 9.7, "centre_eV": -5.19, "lower_mark_eV": -6.5, "upper_mark_eV": -3.4}, "Si 3p": {"electrons_per_atom": 3.3, "centre_eV": -3.48, "lower_mark_eV": -6.8, "upper_mark_eV": -0.5}}, "states_at_the_fermi_level_per_eV_per_atom": 0.34, "mean_states_per_eV_per_atom_in_ranges_from_the_fermi_level": {"−1.5 to 0 eV": 0.4, "−0.3 to 0 eV": 0.37, "0 to 0.3 eV": 0.38, "0 to 1.5 eV": 0.33}, "shares_at_the_fermi_level_percent": {"Si 3p": 41, "Sr 4d": 23, "Au 5d": 15, "the rest": 22}, "states_at_the_fermi_level_per_eV_per_atom_of_its_element": {"Sr 4d": 0.39, "Au 5d": 0.1, "Si 3p": 0.46}}, "structure": {"cell": {"a": 10.279, "b": 12.767, "c": 6.301}, "sites": [["Sr", "8j", 0.2482, 0.3711, 0], ["Au", "4a", 0, 0, 0.25], ["Au", "8g", 0, 0.2357, 0.25], ["Au", "8j", 0.1339, 0.6094, 0], ["Si", "4b", 0.5, 0, 0.25], ["Si", "8j", 0.1287, 0.1224, 0]], "relaxed_in": "r²SCAN", "starting_structure": "a calculated one from the Alexandria database"}, "ground_state": {"method": "r²SCAN", "program": "our DFT code", "energy_above_hull_meV_per_atom": 32, "magnetic_order": "none"}, "notes_on_the_results": {"notes": ["Within 1.5 eV of the Fermi level the density of states, per eV and atom and averaged over about 0.1 eV, is highest (0.47) at −0.75 eV. Within 1.5 eV of the Fermi level it is lowest (0.26) at +1.30 eV."]}, "run_times": {"this_property": ["Our DFT code, r²SCAN single point with density of states, 2 runs (20 atoms, 7×7×7 k-mesh, 12×12×12 k-mesh for the density of states): 4.4 min each on 16 vCPUs (Intel Xeon).", "Of these, the runs added for the analysis of the shells (methods run: r²SCAN) used 70 vCPU-minutes.", "Of these, the runs added for the analysis of the Fermi level (methods run: r²SCAN) used 70 vCPU-minutes.", "A calculation may also rest on runs that weren't added for it."]}}